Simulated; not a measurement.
{"formula": "KNbS4", "space_group": "C2/c", "property": "band gap under pressure", "method": {"name": "r²SCAN+rVV10, from cells of slightly less and more volume with the shape and atoms relaxed, at 0 K", "program": "dft", "known_error": "In our tests of r²SCAN on nine mostly stiff crystals without moments, the gap's dE/d ln V was on average 1.0 eV from the measured one and its dE/dP 7 meV per GPa, though a soft crystal's error per GPa can be many times that."}, "caution": "Some of these results are doubtful; see the notes after them.", "values": {"gap_slope_with_pressure_meV_per_GPa": -124, "gap_slope_with_log_volume_eV": 1.42, "least_direct_gap_slope_with_log_volume_eV": null, "hydrostatic_bulk_modulus_GPa": 11.4}, "structure": {"cell": {"a": 7.741, "b": 12.34, "c": 6.576, "beta": 93}, "sites": [["K", "4e", 0, 0.1337, 0.25], ["Nb", "4e", 0, 0.5604, 0.25], ["S", "8f", 0.1017, 0.2636, 0.6548], ["S", "8f", 0.2112, 0.5123, 0.5131]], "relaxed_in": "r²SCAN+rVV10", "starting_structure": "a calculated one from the Alexandria database"}, "ground_state": {"method": "r²SCAN+rVV10", "program": "dft", "energy_above_hull_meV_per_atom": 62, "band_gap_eV": 0.96, "magnetic_order": "none"}, "notes_on_the_results": {"notes": ["With 2% less and more volume (steps of 0.02 in ln V), and the shape and atoms relaxed, the pressure changes by +0.24 and −0.21 GPa, which is a bulk modulus of 11.4 GPa. Each 1% of volume changes a by 0.13%, b by 0.85% and c by 0.03%, and the angles too.", "The r²SCAN+rVV10 gap changes by −30 meV when squeezed and by +26 meV when stretched, so dE/d ln V is 1.42 eV and dE/dP is −123.9 meV per GPa.", "The least direct gap changes by +4 meV when squeezed and by −18 meV when stretched. Those make no single slope. The squeezed side alone gives a dE/d ln V of −0.21 eV and the stretched side −0.92, and neither counts as a result.", "The remaining notes are on the crystal's structure and ground state.", "At its size, the gap in r²SCAN+rVV10 is typically 20 to 40% too narrow, by our tests, and can be under half the real one."]}, "run_times": {"this_property": ["r²SCAN+rVV10 relaxation in a fixed cell, 9 runs (12 atoms, 120 k-points): from 11 s (6 steps) to 38 s (3 steps) on 16 vCPUs, summing to 2.8 min.", "r²SCAN+rVV10 single point with band energies, 3 runs (12 atoms, 36 k-points, bands at 26 k-points): 15 to 16 s each on 4 vCPUs (Intel Xeon), summing to 47 s.", "Together these used 47 vCPU-minutes."]}}